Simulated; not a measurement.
{"formula": "RbNi(CN)2Br", "space_group": "I4/mmm", "property": "Bader charges", "method": {"name": "r²SCAN, with Bader's analysis of the density", "program": "our DFT code", "known_error": "In our tests on over 100 crystals, our DFT code's and VASP's mean charges of an element differed by 0.01 e in the median, and by about 0.3 e at most, in perchlorates, where our DFT code's match a calculation with all the electrons."}, "notes": ["Sites are numbered by element in the order of the structure's list, and are given only where an element's atoms differ by 0.05 e or more.", "A Bader charge is not an oxidation state: in a salt it's usually smaller, and in an alloy it also counts how the atoms share the space.", "Our own script averages the atoms' charges, and gives any maximum of the density on a bond between two like atoms of a non-metal or metalloid to those atoms.", "The remaining notes are on the crystal's structure and ground state.", "r²SCAN can choose the wrong magnetic order, or give one to a crystal that really has none."], "caution": "The crystal's structure or ground state is in some doubt; see the notes after the results.", "structure": {"cell": {"a": 7.068, "c": 11.517}, "sites": [["Rb", "4d", 0, 0.5, 0.25], ["Ni", "2a", 0, 0, 0], ["Ni", "2b", 0, 0, 0.5], ["C", "8h", 0.183, 0.183, 0], ["N", "8h", 0.2992, 0.2992, 0], ["Br", "4e", 0, 0, 0.2714]], "relaxed_in": "r²SCAN", "starting_structure": "a calculated one from the Materials Project"}, "values": {"mean_charges_e": {"Rb": 0.89, "Ni": 1.03, "C": 0.85, "N": -1.47, "Br": -0.69}, "charges_of_unlike_sites_e": {"Ni1": 0.81, "Ni2": 1.26}, "mean_basin_volumes_Å3": {"Rb": 31.2, "Ni": 10.0, "C": 11.4, "N": 19.9, "Br": 38.8}}, "ground_state": {"method": "r²SCAN", "program": "our DFT code", "energy_above_hull_meV_per_atom": 178, "magnetic_order": "antiferromagnetic"}, "notes_on_the_results": {"notes": ["The remaining notes are on the crystal's structure and ground state.", "Without a U, the gap in r²SCAN of a compound with moments on an open d shell can be several times too narrow."]}, "run_times": {"this_property": ["Our DFT code, r²SCAN single point with Bader charges (28 atoms, 64 k-points, spin-polarised): 30 s on 16 vCPUs (AMD EPYC)."]}}